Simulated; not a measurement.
{"formula": "AgCd2GaS4", "space_group": "Pmn2_1", "property": "band gap", "method": {"name": "HSE06, without phonons or spin–orbit coupling, but for the values that name the coupling", "program": "dft", "known_error": "In our tests on 80 compounds of Cu or Ag, HSE06 missed the measured gap by 0.35 eV on average, and was usually too narrow."}, "values": {"band_gap_eV": 2.22, "gap_type": "direct", "valence_top_at": "Γ", "conduction_bottom_at": "Γ", "least_direct_gap_eV": 2.22, "band_gap_with_spin_orbit_eV": 2.21}, "measured": ["Measured: band gap 2.28 eV (single crystal, 297 K, optical absorption edge).", "Measured: band gap 2.15 eV (300 K).", "Measured: optical gap 2.15 eV (orthorhombic, 300 K)."], "structure": {"cell": {"a": 8.179, "b": 6.925, "c": 6.632}, "sites": [["Ag", "2a", 0, 0.1595, 0], ["Cd", "4b", 0.2471, 0.324, 0.496], ["Ga", "2a", 0, 0.8227, 0.4998], ["S", "2a", 0, 0.1338, 0.6144], ["S", "2a", 0, 0.8198, 0.1556], ["S", "4b", 0.2325, 0.675, 0.6125]], "relaxed_in": "r²SCAN", "starting_structure": "a measured one from the Crystallography Open Database"}, "ground_state": {"method": "r²SCAN", "program": "dft", "energy_above_hull_meV_per_atom": 0, "band_gap_eV": 1.59, "magnetic_order": "none"}, "notes_on_the_results": {"notes": ["The gap with spin–orbit coupling is HSE06's, less the 0.01 eV that the coupling takes from the gap in r²SCAN on this structure."]}, "run_times": {"this_property": ["HSE06 single point (16 atoms, 36 k-points): 88 s on 16 vCPUs (AMD EPYC).", "r²SCAN+SOC single point with band energies (16 atoms, 36 k-points, with a search for the band edges): 13 min on 16 vCPUs (Intel Xeon).", "Together these used 3.8 vCPU-hours.", "Of these, the runs added for a study of the band edges with spin–orbit coupling used 3.4 vCPU-hours."]}}